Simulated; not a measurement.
{"formula": "Ca2LaRhO6", "space_group": "P2_1/c", "property": "Bader charges", "method": {"name": "r²SCAN, with Bader's analysis of the density", "program": "our DFT code", "known_error": "In our tests on over 100 crystals, our DFT code's and VASP's mean charges of an element differed by 0.01 e in the median, and by about 0.3 e at most, in perchlorates, where our DFT code's match a calculation with all the electrons."}, "notes": ["Sites are numbered by element in the order of the structure's list, and are given only where an element's atoms differ by 0.05 e or more.", "A Bader charge is not an oxidation state: in a salt it's usually smaller, and in an alloy it also counts how the atoms share the space.", "Our own script averages the atoms' charges, and gives any maximum of the density on a bond between two like atoms of a non-metal or metalloid to those atoms.", "Electrons between the atoms, as in an electride, count as an atom's unless the density has a maximum there.", "The remaining notes are on the crystal's structure and ground state.", "Without a U, r²SCAN can turn an insulating oxide or halide with moments into a metal.", "r²SCAN can give a metal moments that are too large, or that the real one lacks, and can choose the wrong order."], "caution": "The crystal's structure or ground state is in some doubt; see the notes after the results.", "values": {"mean_charges_e": {"Ca": 1.59, "La": 2.08, "Rh": 1.86, "O": -1.19}, "charges_of_unlike_sites_e": {"O1": -1.21, "O2": -1.2, "O3": -1.16}, "mean_basin_volumes_Å3": {"Ca": 12.1, "La": 18.2, "Rh": 10.2, "O": 13.9}}, "structure": {"cell": {"a": 5.585, "b": 5.952, "c": 9.919, "beta": 124.6}, "sites": [["Ca", "4e", 0.2464, 0.0536, 0.7343], ["La", "2a", 0, 0, 0], ["Rh", "2d", 0.5, 0, 0.5], ["O", "4e", 0.1555, 0.0721, 0.2752], ["O", "4e", 0.2534, 0.6714, 0.0465], ["O", "4e", 0.4226, 0.2309, 0.0796]], "relaxed_in": "r²SCAN", "starting_structure": "a calculated one from the Alexandria database"}, "ground_state": {"method": "r²SCAN", "program": "our DFT code", "energy_above_hull_meV_per_atom": 109, "magnetic_order": "ferromagnetic"}, "notes_on_the_results": {"notes": ["The remaining notes are on the crystal's structure and ground state.", "The gap depends on the magnetic order: on the k-points of the final runs in r²SCAN, an order with opposed spins at +5.9 meV per Rh has a gap of about 0.3 eV, where the given order has none.", "The ground state leaves out spin–orbit coupling, which is strong on Rh, and can change or remove the moments, and with them the order and any gap."]}, "run_times": {"this_property": ["Our DFT code, r²SCAN single point with Bader charges (20 atoms, 432 k-points, spin-polarised): 86 s on 16 vCPUs (AMD EPYC)."]}}